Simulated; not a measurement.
{"formula": "K3TlPa2Te6", "space_group": "C2/m", "property": "magnetic ordering temperature, exchange couplings and magnons", "method": {"name": "r²SCAN linear response, with a classical Monte Carlo", "program": "The DFT code and UppASD 6.0.2", "known_error": "Our tests had too few crystals with such spins to give its error."}, "notes": ["These values belong to the calculated collinear order, which may well not be the real one, and another order would have others.", "The spins are turned slightly, with all the electrons free to relax, and the energy is mapped on E = −Σ J e·e over pairs of unit vectors, so a positive J favours parallel spins.", "The response is on a k-mesh of 36 points, with 252 empty bands and a smearing of 0.05 eV.", "The Curie–Weiss temperature is much rougher than an ordering temperature, and can have the wrong sign where couplings compete.", "With the same couplings, quantum spins S would have mean-field and Curie–Weiss temperatures (S + 1)/S times as large as these classical ones.", "The remaining notes are on the crystal's structure and ground state.", "Few compounds of Pa have been made, so a missing competing phase is likelier than usual.", "A partly filled 5f shell has several states in r²SCAN, and a calculation can end in one that is up to 0.1 eV per atom above the lowest, with another gap and another ranking of the magnetic orders.", "With moments on an open 5f shell, the gap in r²SCAN+rVV10 was typically one to two thirds of HSE06's in our tests, both without spin–orbit coupling, which may narrow them.", "With spin–orbit coupling a gap in r²SCAN+rVV10 is usually too narrow, so it needn't be nearer the real one than the gap without.", "r²SCAN+rVV10 can choose the wrong magnetic order, or give one to a crystal that really has none."], "caution": "Some of these results are doubtful; see the notes after them.", "values": {"neel_temperature_K": null}, "structure": {"cell": {"a": 20.693, "b": 4.591, "c": 9.804, "beta": 104.02}, "sites": [["K", "2a", 0, 0, 0], ["K", "4i", 0.3462, 0, 0.6619], ["Tl", "2c", 0, 0, 0.5], ["Pa", "4i", 0.3344, 0, 0.1672], ["Te", "4i", 0.173, 0, 0.6245], ["Te", "4i", 0.1756, 0, 0.0618], ["Te", "4i", 0.4805, 0, 0.2409]], "relaxed_in": "r²SCAN+rVV10", "starting_structure": "a calculated one from the Alexandria database"}, "ground_state": {"method": "r²SCAN+rVV10", "program": "dft", "energy_above_hull_meV_per_atom": 30, "magnetic_order": "antiferromagnetic"}, "notes_on_the_results": {"notes": ["Because of the f moments of Pa, none of the figures below is given as a value.", "In this calculation it is an insulator. Its spins are Pa 1.01 μB, with what they induce around them. Spin–orbit coupling is left out, and the functional describes the f moments of Pa badly, so what follows may be far from the truth.", "The chief couplings in meV, each with the first atom's number of such neighbours and how their spins lie: Pa–Pa −0.72 (2 at 4.59 Å, opposed), −0.72 (2 at 4.76 Å, half opposed), −0.05 (1 at 8.24 Å, parallel), +0.07 (1 at 8.28 Å, parallel), −0.11 (2 at 9.18 Å, parallel).", "All of one atom's couplings add up to: Pa +1.47 meV. In such a sum each counts as positive where it favours this order. The model fades them out between 7 and 14 Å, and each sum is of the faded ones, though the chief couplings are given whole. Pairs that the crystal's symmetry relates have different couplings in this order, which no Heisenberg model on a rigid lattice would give. The couplings are therefore averaged, and then add up to: Pa +1.39 meV. In the model, parallel spins lie 2.3 meV per spin above this order, with the structure held.", "Cooled in UppASD, the model ends in a spiral or canted state, 0.15 meV per spin below this order. That gain is 17.8% of the cooled state's energy. In that state the Pa–Pa pairs at 4.76 Å that are parallel in this order have a mean cosine of −0.40, and the Pa–Pa pairs at 4.76 Å that are opposed in this order have a mean cosine of −0.36. That is for the averaged couplings. With those that were calculated, a small turn lowers this order's energy.", "In a classical Monte Carlo (UppASD) the cooled state orders at 1.9 K, against 6.4 K in mean field. That state isn't the collinear order that was calculated. Couplings from small turns may not hold so far from the calculated order, so they suggest only that turning some spins would lower it. The Curie–Weiss temperature is −12 K for these classical spins.", "In our tests this response put near neighbours' couplings up to about 4 meV too far in favour of the order that it started from. With couplings as weak as these, that can decide whether the order is stable, and raise its temperature and its magnons' energies and speeds.", "The remaining notes are on the crystal's structure and ground state.", "The ground state's moments on protactinium are the spins alone, without the orbital moments that spin–orbit coupling brings. The real moments on protactinium, and their order, may be quite different, or they may vanish.", "The ground state's band edges weren't searched for again with spin–orbit coupling, so its gap with that may be too wide."]}, "run_times": {"this_property": ["r²SCAN single point (24 atoms, 18 k-points, spin-polarised, light settings): 48 s on 16 vCPUs (Intel Xeon).", "r²SCAN single point with exchange couplings (24 atoms, 36 k-points, spin-polarised): 27 min on 32 vCPUs (Intel Xeon).", "UppASD, classical Heisenberg Monte Carlo temperature scan with the model's ground state (4 spins and 102 couplings per cell, supercells of some thousands of spins): 24 s on 16 vCPUs (Intel Xeon).", "Together these used 15 vCPU-hours."]}}